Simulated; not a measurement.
{"formula": "In2Ga3Sn", "space_group": "C2/c", "property": "electric field gradients and quadrupole couplings", "method": {"name": "r²SCAN", "program": "dft", "known_error": "In our tests on 74 crystals, 83 quadrupole couplings of various elements lay typically 10% from the measured ones, and within 25% four times in five, though small ones can be far off."}, "notes": ["The gradients are for atoms at rest. Vzz is the tensor's principal value of largest size. A coupling is the size of eQVzz/h, for the isotope's tabulated quadrupole moment Q (Stone, IAEA, INDC(NDS)-0833, 2021). A site's number counts its element's sites in the structure's order.", "Spin–orbit coupling is left out, which can move the gradients at and beside In and Sn. In our tests it moved some heavy elements' by next to nothing, and Bi's in Bi₂Se₃ by over half.", "The remaining notes are on the crystal's structure and ground state.", "r²SCAN puts grey tin, the reference for Sn, about 0.1 eV per atom too far below white tin, the metal (against the real difference in Mehl et al., arXiv:2010.07168). So a metal's formation energy can be about 0.1 eV too high for each Sn atom, as our fit to measured intermetallics also finds, with a wide scatter. That changes its energy above the hull only where elemental Sn is a competing phase."], "caution": "Some of these results are doubtful; see the notes after them.", "values": {"sites": {"In": {"Vzz_1e21_V_per_m2": 2.88, "asymmetry": 0.56, "isotope": "115In", "quadrupole_coupling_size_MHz": 53.8, "highest_NQR_line_MHz": 8.73}, "Ga1": {"Vzz_1e21_V_per_m2": 1.6, "asymmetry": 0.49, "Vzz_axis": "at 42° to its shortest bond (to Ga)", "isotope": "69Ga", "quadrupole_coupling_size_MHz": 6.6, "highest_NQR_line_MHz": 3.43}, "Ga2": {"Vzz_1e21_V_per_m2": 1.47, "asymmetry": 0.73, "Vzz_axis": "at 81° to its shortest bond (to Ga)", "isotope": "69Ga", "quadrupole_coupling_size_MHz": 6.09, "highest_NQR_line_MHz": 3.3}, "Sn": {"Vzz_1e21_V_per_m2": 5.13, "asymmetry": 0.53}}}, "structure": {"cell": {"a": 5.711, "b": 9.522, "c": 10.449, "beta": 106.41}, "sites": [["In", "8f", 0.0813, 0.113, 0.4057], ["Ga", "4e", 0, 0.8279, 0.25], ["Ga", "8f", 0.1014, 0.3651, 0.9574], ["Sn", "4e", 0, 0.4127, 0.25]], "relaxed_in": "r²SCAN", "starting_structure": "a calculated one from the Alexandria database"}, "ground_state": {"method": "r²SCAN", "program": "dft", "energy_above_hull_meV_per_atom": 125, "magnetic_order": "none"}, "notes_on_the_results": {"notes": ["At Ga1, a coarser mesh of k-points changes the gradient by 8%.", "By Löwdin's projections, Ga1's p orbital along the axis of Vzz holds 0.55 electrons, and the two across it 0.61 each on average; Ga2's p orbital along the axis of Vzz holds 0.63 electrons, and the two across it 0.66 each on average. These counts move charge from anions to cations, so they compare only between sites with like neighbours, and to about 0.03 electron. In our tests an imbalance of under 0.2 electron followed the gradient poorly.", "At In and Sn, a coarser mesh of k-points may change the gradient by up to a quarter, or by 0.04 × 10²¹ V/m² where it is small.", "The remaining notes are on the crystal's structure and ground state.", "Started from a learned potential's guess instead, DFT relaxes the crystal into another form, with space group C2/c and 22.68 Å³ per atom, which is 42 meV per atom lower, and which the energy above the hull doesn't count."]}, "run_times": {"this_property": ["r²SCAN single point with electric field gradients, 2 runs (12 atoms): 15 s (324 k-points) and 23 s (726 k-points) on 16 vCPUs (AMD EPYC).", "r²SCAN single point (12 atoms, 324 k-points): 27 s on 16 vCPUs (AMD EPYC).", "Together these used 17 vCPU-minutes."]}}